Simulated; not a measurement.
{"subject": "Diffusion of one W adatom on Ta(110) with Zn in a quarter of its top layer", "series": ["Adatoms on Ta(110) with Zn in a quarter of its top layer, in which the adatom changes", "W adatoms on Ta(110), with a solute in a quarter of its top layer, in which the solute changes"], "substrate": "The cell has Ta₆₀Zn₄ and one adatom, in 11.41 × 11.41 Å at 109°, and is 22.5 Å high. It was cut from the bcc crystal (a = 3.294 Å in r²SCAN+rVV10), with close-packed rows along x, and its lowest 32 atoms are held. The added element's arrangement is a chosen model, p(2×2), and wasn't compared with others, such as mixed, clustered or misfitted ones. The clean slab was relaxed in each semilocal method, also from one random shake, which found nothing lower by over 0.02 eV. No other reconstruction was tried, whatever the real face does.", "method": {"r²SCAN+rVV10": "Plane-wave PAW in the DFT code, with a cutoff of 450 eV (the middle of a smooth one), 3 × 3 k-points centred on Γ, Gaussian smearing of 0.15 eV extrapolated to zero, and a dipole correction. Spin is collinear, with a free moment. Each site and saddle is converged to 0.03 eV/Å on DFT's own forces, and each saddle's DFT curvature along its path is negative or nearly zero, unless a doubt says otherwise. Forces had an SCF tolerance of 1e-6 eV an atom, which is looser than the default. Each energy had the default, and the program's search for lower electronic states.", "PBEsol": "Converged in the same way at its own lattice constant (-0.4%), with a cutoff of 420 eV. Its points began at r²SCAN+rVV10's, and it had no search of its own for other sites or paths.", "RPBE": "Converged in the same way at its own lattice constant (+1.4%), with a cutoff of 420 eV. Its points began at r²SCAN+rVV10's, and it had no search of its own for other sites or paths.", "search": "The learned potential PET-MAD-S v1.6.0, corrected to this case's 33 r²SCAN+rVV10 points, proposed the structures. From 13 unlike places it found 2 sites and traced 5 paths between sites, and 2 exchanges with one surface atom, of which DFT followed the lowest if it came within about 0.6 eV of the hops. Every energy here is DFT's, but which sites a saddle joins, and the stability of each point in other directions, rest on that corrected potential.", "left_out": "The energies have no zero-point or thermal part, and no spin–orbit coupling. The cell is neutral, and the surface has no defects but those named."}, "known_errors": ["No measurement on a strained, capped, alloyed or partly covered metal was compared. Against 87 measured barriers on flat faces, mostly of metals, r²SCAN+rVV10's median error is 26% (0.08 eV), more often too high than too low, which misses our mark of 20%. Between cases that share an adatom or a substrate and differ by over 0.1 eV, it has the right order in 169 of 186 pairs, with a mean error of 47% of the mean difference. The measurements have errors too, and those of different laboratories sometimes differ severalfold. On the 67 that all three have, the median errors are 25% in r²SCAN+rVV10, 26% in PBEsol and 19% in RPBE.", "Against 26 measured adsorption energies of metal atoms, nearly all on metals, r²SCAN+rVV10's median error is 26% (0.53 eV; always guessing the measured median gives 15%), and it binds too strongly in 21. That misses our mark of 10%.", "A harder search from other starts, begun on another potential, was made for 24 random cases of this sort. It changed none of 31 barriers by over 0.03 eV, and 2 more had a value in only one of the searches. Rearranged structures are only met by chance, and it met one over 0.1 eV below the usual search's lowest in 1 of those cases. In one its lowest site was 1.6 eV (20%) higher.", "In 15 random cases on flat metals, two more layers with a finer k-mesh and more vacuum changed barriers by a mean of 0.01 eV (2% of their mean size) and at most 0.03 eV, and adsorption energies by a mean of 0.04 eV (1% or less of their mean size) and at most 0.14 eV. In 1 case the larger cell gave no barrier. In one more the two cells' lowest sites were unlike structures, 2.8 eV apart.", "In 11 random cases on flat metals, a wider cell changed barriers by a mean of 0.01 eV (3% of their mean size) and at most 0.07 eV, and adsorption energies by a mean of 0.04 eV (1% of their mean size) and at most 0.11 eV. In one more the two cells' lowest sites were unlike structures, 1.1 eV apart."], "meanings": "An adsorption energy is from the clean slab and the free atom, and is negative where the atom binds. A barrier for hopping is the highest saddle on the lowest route that was found from the adatom's lowest site to a copy of it, less that site's energy. A structure counts as rearranged, and not as a site, if an atom of the slab has left its place, or if the adatom lies over 2 Å below where it would touch the slab from above (by covalent radii). In an exchange the adatom takes a surface atom's place, and that atom becomes the adatom. Its barrier also counts from the lowest site.", "energies_eV": {"barrier for hopping, in the easiest direction": {"r²SCAN+rVV10": 1.397, "PBEsol": 1.354, "RPBE": 1.301}, "barrier for exchange with a surface atom": {"r²SCAN+rVV10": 1.08, "PBEsol": 0.982, "RPBE": 0.837}, "adsorption energy": {"r²SCAN+rVV10": -6.307, "PBEsol": -7.06, "RPBE": -5.832}, "energy after an exchange, from the adatom's lowest site": {"r²SCAN+rVV10": -2.095}}, "agreement_between_methods": ["The barrier for hopping spans 0.096 eV among these 3 methods, or 7% of their mean size.", "The adsorption energy spans 1.228 eV among these 3 methods, or 19% of their mean size.", "Of the easiest hop and exchange, exchange is lower in r²SCAN+rVV10, PBEsol and RPBE.", "They agree on the sign of each energy that more than one of them gives."], "rates_per_second": {"about": "At 25, 100, 250 and 400 °C, for crossing one copy of that saddle from the site that its barrier counts from, by transition-state theory with no tunnelling or recrossing. Every method takes r²SCAN+rVV10's prefactors, which treat the adatom alone, on a held slab, as a quantum harmonic oscillator. The prefactors haven't been checked against measurements, and an error of 0.1 eV in a barrier changes a rate 49-fold at 25 °C and 5.6-fold at 400 °C.", "hopping, in the easiest direction": {"prefactor": "3.6e12, 3.6e12, 3.6e12, 3.6e12 (from vibrations of 3.2, 3.5 and 4.6 THz at the site, and 3.1 and 4.5 THz across the saddle)", "r²SCAN+rVV10": "8.8e-12, 4.9e-7, 1.3e-1, 1.2e2", "PBEsol": "4.7e-11, 1.9e-6, 3.2e-1, 2.6e2", "RPBE": "3.7e-10, 9.7e-6, 1.1e0, 6.5e2", "fastest_over_slowest": "42, 20, 8.4, 5.2"}, "exchange with a surface atom": {"prefactor": "3.6e12, 3.6e12, 3.6e12, 3.6e12 (assumed to be that for hopping in the easiest direction, so these rates may be tenfold off or more)", "r²SCAN+rVV10": "2.0e-6, 9.3e-3, 1.4e2, 2.9e4", "PBEsol": "9.1e-5, 2.0e-1, 1.2e3, 1.6e5", "RPBE": "2.6e-2, 1.8e1, 3.1e4, 1.9e6", "fastest_over_slowest": "1.3e4, 1.9e3, 2.2e2, 66"}}, "routes_in_r²SCAN+rVV10": {"barrier for hopping, in the easiest direction": "Routes of this height span the whole plane. On the corrected potential one of them has 2 moves, of 3.1 and 2.6 Å, and advances by (-1.9, 5.4) Å.", "barrier for exchange with a surface atom": "On the corrected potential the Zn atom that is pushed out ends 3.4 Å from where the adatom was."}, "sites_and_saddles_in_r²SCAN+rVV10": {"lowest site": {"place": "a long bridge (the lattice's own site)", "nearest_neighbours_A": "1 Ta at 2.45, 1 Zn at 2.52, 2 Ta at 2.58", "height_over_the_clean_slab's_outermost_atom_A": 1.38, "most_displaced_atom_of_the_slab": "Ta, by 0.41 Å", "adatom's_Bader_charge_e": -0.58, "adatom's_Hirshfeld_moment_muB": 0.0, "change_in_the_work_function_eV": -0.18, "atoms_around_the_adatom_A": "W 0.00 0.00 0.00; Ta 1.12 1.58 -1.50; Zn -1.18 -1.67 -1.47; Ta 1.68 -1.37 -1.39; Ta -1.85 1.13 -1.39; Ta -0.05 -0.07 -3.56"}, "saddle of the hop": {"energy_over_the_lowest_site_eV": 1.397, "place": "a short bridge", "nearest_neighbours_A": "1 Ta at 2.38", "height_over_the_clean_slab's_outermost_atom_A": 1.62, "most_displaced_atom_of_the_slab": "Ta, by 0.45 Å", "adatom's_Bader_charge_e": -0.46, "adatom's_Hirshfeld_moment_muB": 0.57, "cell's_moment_muB": 0.63, "change_in_the_work_function_eV": -0.23, "adatom's_rough_share_of_the_motion_along_the_path": 0.9, "atoms_around_the_adatom_A": "W 0.00 0.00 0.00; Ta -0.66 1.46 -1.76; Zn 0.67 -1.46 -1.86; Ta -2.03 -1.27 -1.59; Ta 2.17 1.14 -1.54; Ta 3.42 -1.41 -1.68; Ta -3.51 1.30 -1.60; Ta 1.38 0.02 -3.96"}, "saddle of the exchange": {"energy_over_the_lowest_site_eV": 1.08, "nearest_neighbours_A": "1 Ta at 2.49, 1 Zn at 2.52, 2 Ta at 2.55", "height_over_the_clean_slab's_outermost_atom_A": 1.14, "most_displaced_atom_of_the_slab": "Zn, by 1.60 Å, with its neighbours 1 W at 2.52, 1 Ta at 2.68, 2 Ta at 2.69 Å", "adatom's_Bader_charge_e": -0.66, "adatom's_Hirshfeld_moment_muB": 0.46, "cell's_moment_muB": 0.49, "change_in_the_work_function_eV": -0.02, "adatom's_rough_share_of_the_motion_along_the_path": 0.34, "atoms_around_the_adatom_A": "W 0.00 0.00 0.00; Ta -1.27 -1.78 -1.18; Zn 1.45 2.06 -0.01; Ta 1.74 -1.43 -1.20; Ta -1.92 1.17 -1.20; Ta -0.07 -0.09 -3.20; Ta 3.67 1.25 -1.28; Ta -0.05 3.89 -1.28"}, "end of the exchange": {"energy_over_the_lowest_site_eV": -2.095, "nearest_neighbours_A": "1 Zn at 2.61, 2 Ta at 2.71, 1 Ta at 2.72, 2 Ta at 2.73, 1 Ta at 2.75, 2 Ta at 3.22", "height_over_the_clean_slab's_outermost_atom_A": -0.08, "most_displaced_atom_of_the_slab": "Zn, by 2.59 Å, with its neighbours 1 W at 2.61, 1 Ta at 2.65, 2 Ta at 2.92 Å", "place": "in the place of the atom that it pushed out", "adatom's_Bader_charge_e": -0.88, "adatom's_Hirshfeld_moment_muB": 0.0, "change_in_the_work_function_eV": -0.05, "atoms_around_the_adatom_A": "W 0.00 0.00 0.00; Zn 0.97 1.37 2.00; Ta -0.92 -1.30 -2.19; Ta 0.91 -2.56 0.03; Ta -2.72 0.01 0.03; Ta -0.84 2.60 0.07; Ta 2.73 0.07 0.07; Ta 0.98 1.39 -2.16; Ta -1.88 1.39 -2.20; Ta 1.94 -1.31 -2.21; Ta -1.91 -2.70 0.07; Ta 2.01 2.84 0.05"}, "other site 1": {"energy_over_the_lowest_site_eV": 0.444, "place": "0.2 Å from a long bridge (the lattice's own site)", "nearest_neighbours_A": "2 Ta at 2.47, 1 Ta at 2.65", "height_over_the_clean_slab's_outermost_atom_A": 1.63, "most_displaced_atom_of_the_slab": "Zn, by 0.28 Å", "adatom's_Bader_charge_e": -0.57, "adatom's_Hirshfeld_moment_muB": 0.0, "change_in_the_work_function_eV": -0.21, "atoms_around_the_adatom_A": "W 0.00 0.00 0.00; Ta -1.16 -1.29 -1.76; Ta 0.83 1.53 -1.76; Ta 1.75 -1.24 -1.55; Zn -1.94 1.37 -1.51; Ta -0.17 0.12 -3.99"}}, "clean_surface": {"work_function_eV": {"r²SCAN+rVV10": 4.52, "PBEsol": 4.47, "RPBE": 4.23}, "top_layer's_d_band_centre_from_the_Fermi_level_eV": {"r²SCAN+rVV10": {"Ta": 1.06, "Zn": -6.97}}}, "free_atom": {"moment_muB": {"r²SCAN+rVV10": 6.0, "PBEsol": 6.0, "RPBE": 6.0}, "note": "Each is that method's lowest state, while the real atom has 4 unpaired electrons (by ASE's table)."}, "run_times": ["r²SCAN+rVV10 relaxation of a bulk metal in the DFT code (1 atoms): 12 s on 8 vCPUs (AMD EPYC).", "r²SCAN+rVV10 relaxation of a clean slab (64 atoms): 947 s on 16 vCPUs (AMD EPYC).", "search for sites and paths on the learned potential PET-MAD-S v1.6.0 (65 atoms): 184 s on 8 vCPUs (Intel Xeon).", "r²SCAN+rVV10 single points that steer the search in the DFT code, 6 runs (65 atoms): 400 to 1,153 s each on 16 vCPUs (AMD EPYC, Intel Xeon).", "search for sites and paths on the learned potential PET-MAD-S v1.6.0, corrected to the DFT points so far, 2 runs (65 atoms): 360 to 382 s each on 8 vCPUs (AMD EPYC).", "r²SCAN+rVV10 points that settle a minimum, and its search for lower states, in the DFT code, 3 runs (65 atoms): 1,966 to 2,965 s each on 16 vCPUs (AMD EPYC, Intel Xeon).", "r²SCAN+rVV10 points that settle a saddle, and its search for lower states, in the DFT code, 3 runs (65 atoms): 1,759 to 2,697 s each on 16 vCPUs (AMD EPYC, Intel Xeon).", "r²SCAN+rVV10 single point of a clean slab, with the search for lower states, in the DFT code (64 atoms): 3,345 s on 16 vCPUs (Intel Xeon).", "r²SCAN+rVV10 states of a free atom in the DFT code (1 atoms): 31 s on 8 vCPUs (AMD EPYC).", "r²SCAN+rVV10 single points for the adatom's vibrations in the DFT code, 2 runs (65 atoms): 512 to 2,223 s each on 16 vCPUs (Intel Xeon 6975P-C).", "PBEsol relaxation of a bulk metal in the DFT code (1 atoms): 8 s on 8 vCPUs (AMD EPYC).", "PBEsol relaxation of a clean slab, 2 runs (64 atoms): 82 to 552 s each on 16 vCPUs (AMD EPYC, Intel Xeon).", "PBEsol single point of a clean slab, with the search for lower states, in the DFT code (64 atoms): 881 s on 16 vCPUs (Intel Xeon).", "PBEsol states of a free atom in the DFT code (1 atoms): 13 s on 8 vCPUs (AMD EPYC).", "PBEsol points that settle a minimum, and its search for lower states, in the DFT code (65 atoms): 651 s on 16 vCPUs (AMD EPYC).", "PBEsol points that settle a saddle, and its search for lower states, in the DFT code, 3 runs (65 atoms): 1,384 to 2,271 s each on 16 vCPUs (Intel Xeon).", "RPBE relaxation of a bulk metal in the DFT code (1 atoms): 9 s on 8 vCPUs (AMD EPYC).", "RPBE relaxation of a clean slab, 2 runs (64 atoms): 65 to 2,126 s each on 16 vCPUs (Intel Xeon).", "RPBE single point of a clean slab, with the search for lower states, in the DFT code (64 atoms): 1,277 s on 16 vCPUs (Intel Xeon Platinum 8375C).", "RPBE states of a free atom in the DFT code (1 atoms): 13 s on 8 vCPUs (AMD EPYC).", "RPBE points that settle a minimum, and its search for lower states, in the DFT code (65 atoms): 730 s on 16 vCPUs (AMD EPYC).", "RPBE points that settle a saddle, and its search for lower states, in the DFT code, 3 runs (65 atoms): 1,004 to 1,640 s each on 16 vCPUs (AMD EPYC, Intel Xeon)."]}